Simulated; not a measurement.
{"formula": "Y3SnB", "space_group": "Pm-3m", "property": "Bader charges", "method": {"name": "r²SCAN, with Bader's analysis of the density", "program": "our DFT code", "known_error": "In our tests on over 100 crystals, our DFT code's and VASP's mean charges of an element differed by 0.01 e in the median, and by about 0.3 e at most, in perchlorates, where our DFT code's match a calculation with all the electrons."}, "notes": ["A Bader charge is not an oxidation state: in a salt it's usually smaller, and in an alloy it also counts how the atoms share the space.", "Our own script averages the atoms' charges, and gives any maximum of the density on a bond between two like atoms of a non-metal or metalloid to those atoms.", "Electrons between the atoms, as in an electride, count as an atom's unless the density has a maximum there.", "The values leave out spin–orbit coupling."], "values": {"mean_charges_e": {"Y": 1.56, "Sn": -2.21, "B": -2.47}, "mean_basin_volumes_Å3": {"Y": 17.8, "Sn": 49.8, "B": 23.2}}, "structure": {"cell": {"a": 5.02}, "sites": [["Y", "3c", 0, 0.5, 0.5], ["Sn", "1a", 0, 0, 0], ["B", "1b", 0.5, 0.5, 0.5]], "relaxed_in": "r²SCAN", "starting_structure": "a calculated one from the Alexandria database"}, "ground_state": {"method": "r²SCAN", "program": "our DFT code", "energy_above_hull_meV_per_atom": 53, "magnetic_order": "none"}, "run_times": {"this_property": ["Our DFT code, r²SCAN single point with Bader charges (5 atoms, 686 k-points): 9 s on 4 vCPUs (AMD EPYC)."]}}